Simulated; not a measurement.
{"material": "amorphous SiO₂/largely crystalline HfO₂ with an oxide layer of 50% Ca and 50% Zr", "family": "dipole layers between amorphous silica and largely crystalline hafnia", "design": {"dopant": "Zr", "codopant": "Ca", "share": 50}, "added_cations_1e14_per_cm2": {"Ca": 3.63, "Zr": 3.63}, "method": "Learned potentials made this structure. NEP89 quenched the two films, and PET-MAD relaxed them, and then, with every mass set to 25 u, melted the middle of the stack at 5000 K, held it at 3200 K for 4.5 ps, cooled it to 1400 K in 9 ps and then to 100 K, and relaxed it. r²SCAN at 500 eV (PAW, Γ point, dipole correction) then relaxed it for up to 12 steps, towards 0.12 eV/Å. Atoms tagged 0 stayed where the potentials put them, and those tagged 2 moved as one body. The undoped stacks' and crystalline oxides' values were calculated beforehand in the DFT code, with the same PAW files. A threshold shift is the vacuum step of a blank, which is the same stack with a layer of HfO₂, less this stack's.", "check_against_measurements": "This method missed its check: for six elements, differences between mean shifts were 0.32 V off, where 0.25 was allowed and predicting no change gives 0.44. That supports a large change's direction, and not its size. The other quantities are unchecked. No measured shift was compared for Ca. No measured shift was compared for Zr.", "limits": "There is no silicon channel, gate metal or fixed charge, and the layer was put at the interface by hand. The potentials have no explicit long-range electrostatics. PET-MAD's energies favour large dipoles more than r²SCAN's do, so it probably exaggerates differences between layers. The slab's free faces can set its gap. The melt's height is fixed by an assumed volume for each oxide, which the added thickness mostly repeats.", "note": "This is one small glass. Its step scatters from glass to glass by 0.6 to 1.2 V, depending on the layer, so only the mean of many is a prediction. A state's shares are as the DFT code divides it among the atoms, and another division would give other shares.", "zero_of_the_shifts": "The blank only adds HfO₂ to HfO₂, which should shift nothing, yet its vacuum step lies 0.26 ± 0.05 V from that of the stack with no layer, for an unknown cause. So the zero of these shifts is unsure by about that much, and those from the blank were mostly more negative than the measured ones.", "threshold_shift_of_all_cells_V": {"mean": -0.482, "standard_error": 0.075, "cells": 127, "mean_from_the_stack_with_no_layer": -0.213}, "r2SCAN": {"vacuum_step_hafnia_less_silica_eV": -0.396, "slab_gap_eV": 3.998, "highest_filled_state_shares": {"Si": 0.0, "O": 0.95, "Hf": 0.04, "Zr": 0.0, "Ca": 0.0}, "lowest_empty_state_shares": {"Si": 0.06, "O": 0.45, "Hf": 0.01, "Zr": 0.45, "Ca": 0.03}, "threshold_shift_V": -2.006, "largest_force_left_eV_per_angstrom": 0.084, "dopants": {"Ca": {"effective_coordination_number": 4.47, "oxygen_bond_angstrom": 2.308, "share_of_its_oxygens_on_Si": 0.58, "share_of_its_oxygens_on_Hf": 0.37}, "Zr": {"effective_coordination_number": 5.16, "oxygen_bond_angstrom": 2.066, "share_of_its_oxygens_on_Si": 0.32, "share_of_its_oxygens_on_Hf": 0.58}}, "Si_O_Si_bridges": 42, "oxygens_on_one_Si": 12, "O_O_bonds": 0}, "structure_from_the_learned_potentials": {"cell_angstrom": [10.5, 10.5, 29.0], "elements": "Si O O O O O Si Si Si O O Si O O O O Si O Si O O Si Si O O O Si O O Si O O Si Si O Si O Si O O Si Si Si O O O O O Si O O O O O O O O O Si O O O Si O Si O Si O O O Si O Hf Hf Hf O O O O O O O O O O O O Hf Hf Hf O O Hf Hf Hf O Hf Hf O Hf Hf O O O O O Hf O O O Hf Hf O Hf O O O Hf O Hf O O O O O O O O Hf O O O O O O Hf Hf Hf O Hf O O O O Zr O O Ca Zr Ca Zr O O O O O Ca O O O O Ca O Zr", "tags": "11100010111010010101100000010100011110001100100101010010101101101001010122221122211221111112112221212121112211112111221221111222221221212221112211111111111111111111", "positions_angstrom": [[9.5, 4.585, 11.43], [9.093, 5.162, 9.995], [4.952, 0.745, 10.344], [1.648, 9.165, 5.802], [3.771, 7.743, 5.424], [7.476, 1.032, 6.065], [0.286, 0.623, 14.424], [8.667, 5.42, 8.478], [7.576, 7.519, 14.079], [0.039, 0.233, 12.796], [5.614, 3.085, 11.515], [5.131, 8.196, 6.211], [0.007, 8.325, 11.674], [7.151, 5.95, 8.359], [3.136, 3.356, 7.368], [7.802, 6.004, 14.496], [9.757, 3.975, 6.456], [8.224, 3.72, 11.984], [4.71, 3.02, 7.34], [3.104, 2.641, 10.876], [1.904, 4.378, 9.521], [0.182, 9.459, 6.418], [2.316, 7.725, 6.121], [6.136, 0.165, 8.088], [9.752, 8.157, 6.081], [8.655, 4.036, 7.645], [6.038, 0.501, 6.528], [2.25, 9.543, 11.487], [9.465, 2.635, 5.651], [1.942, 3.833, 11.087], [4.958, 1.707, 6.402], [1.26, 6.576, 5.702], [10.224, 6.617, 6.266], [3.514, 8.524, 11.634], [1.454, 10.195, 14.902], [4.668, 2.315, 10.426], [2.624, 6.839, 16.018], [5.891, 5.716, 7.37], [1.317, 1.88, 8.669], [0.708, 3.971, 7.173], [6.435, 0.328, 9.691], [6.63, 3.875, 12.588], [0.189, 0.71, 8.828], [9.818, 6.382, 7.838], [9.134, 8.06, 13.877], [0.458, 9.828, 7.994], [9.933, 0.17, 5.702], [7.538, 1.373, 10.108], [9.016, 1.282, 6.419], [0.309, 3.559, 11.386], [6.062, 6.858, 6.196], [0.057, 0.237, 10.37], [9.345, 1.273, 8.039], [4.539, 5.926, 8.261], [3.722, 7.678, 10.142], [2.402, 7.455, 7.731], [6.856, 3.192, 14.052], [9.585, 5.311, 5.528], [0.655, 9.81, 11.599], [2.524, 4.879, 12.13], [4.741, 8.423, 7.782], [3.455, 7.277, 12.648], [10.205, 7.313, 12.915], [5.104, 2.772, 8.884], [6.4, 9.312, 12.134], [5.697, 9.625, 5.705], [1.774, 3.389, 8.238], [9.51, 9.818, 19.6], [5.662, 4.224, 6.77], [5.992, 5.309, 12.625], [3.788, 7.325, 8.538], [6.788, 9.444, 10.546], [4.342, 4.474, 23.136], [7.842, 9.727, 23.154], [6.091, 1.81, 22.039], [7.842, 0.695, 21.762], [4.444, 7.34, 17.992], [7.098, 10.42, 13.135], [6.093, 8.432, 23.523], [4.342, 3.221, 21.551], [7.845, 8.476, 21.568], [2.534, 4.648, 19.732], [6.91, 8.447, 15.216], [6.089, 5.621, 23.568], [6.088, 0.376, 23.575], [0.957, 4.874, 17.78], [6.182, 2.073, 19.918], [2.628, 6.168, 18.119], [4.364, 8.754, 19.42], [6.044, 5.984, 18.016], [2.553, 7.333, 19.829], [4.342, 0.694, 21.754], [9.596, 6.013, 18.274], [0.854, 3.5, 19.442], [4.341, 9.728, 23.151], [0.841, 0.695, 21.754], [0.841, 4.476, 23.141], [7.834, 3.423, 19.434], [4.344, 8.474, 21.567], [7.404, 10.352, 15.325], [7.84, 4.474, 23.139], [7.874, 7.22, 17.896], [2.591, 0.378, 23.572], [6.083, 4.609, 19.513], [6.148, 7.327, 19.908], [6.167, 9.844, 19.542], [2.593, 7.064, 22.048], [9.588, 3.182, 23.514], [9.565, 2.02, 19.912], [4.531, 2.21, 18.018], [4.284, 3.559, 19.468], [0.846, 8.787, 19.454], [9.594, 8.434, 23.524], [7.797, 8.607, 19.382], [0.387, 2.334, 17.778], [6.085, 1.071, 16.043], [7.842, 5.95, 21.756], [9.591, 1.813, 22.043], [7.984, 4.748, 17.777], [9.593, 7.065, 22.049], [2.593, 5.623, 23.569], [2.576, 9.824, 19.65], [0.816, 10.202, 17.817], [9.559, 7.277, 19.904], [2.508, 2.082, 19.744], [2.593, 3.182, 23.506], [0.837, 3.222, 21.557], [9.592, 0.377, 23.576], [2.592, 1.811, 22.037], [7.841, 3.222, 21.554], [2.56, 4.306, 14.995], [9.591, 5.622, 23.569], [0.843, 5.947, 21.755], [2.535, 2.052, 16.435], [0.842, 8.473, 21.567], [9.526, 0.808, 18.216], [0.841, 9.729, 23.15], [6.092, 7.065, 22.047], [6.09, 3.18, 23.508], [6.091, 0.859, 18.14], [4.119, 4.823, 17.837], [0.686, 7.419, 17.922], [4.343, 5.947, 21.75], [2.592, 8.435, 23.521], [0.997, 3.379, 15.975], [4.774, 9.368, 12.143], [4.313, 10.18, 17.864], [0.928, 8.415, 15.91], [2.65, 6.11, 14.202], [8.602, 1.355, 11.936], [7.771, 4.385, 15.563], [9.342, 0.363, 15.219], [7.866, 10.079, 17.514], [0.412, 2.227, 14.445], [9.622, 4.597, 19.7], [7.868, 2.09, 17.918], [4.469, 3.188, 15.954], [9.787, 5.866, 12.351], [9.75, 4.458, 15.804], [0.941, 7.077, 13.917], [5.993, 5.015, 16.23], [4.474, 5.641, 11.219], [6.863, 7.836, 12.644], [2.658, 0.857, 18.029]]}, "structure_after_r2SCAN": {"cell_angstrom": [10.5, 10.5, 29.0], "elements": "Si O O O O O Si Si Si O O Si O O O O Si O Si O O Si Si O O O Si O O Si O O Si Si O Si O Si O O Si Si Si O O O O O Si O O O O O O O O O Si O O O Si O Si O Si O O O Si O Hf Hf Hf O O O O O O O O O O O O Hf Hf Hf O O Hf Hf Hf O Hf Hf O Hf Hf O O O O O Hf O O O Hf Hf O Hf O O O Hf O Hf O O O O O O O O Hf O O O O O O Hf Hf Hf O Hf O O O O Zr O O Ca Zr Ca Zr O O O O O Ca O O O O Ca O Zr", "tags": "11100010111010010101100000010100011110001100100101010010101101101001010122221122211221111112112221212121112211112111221221111222221221212221112211111111111111111111", "positions_angstrom": [[9.481, 4.414, 11.344], [9.119, 5.132, 9.966], [4.872, 0.6, 10.235], [1.648, 9.165, 5.802], [3.771, 7.743, 5.424], [7.476, 1.032, 6.065], [0.113, 0.322, 14.404], [8.667, 5.42, 8.478], [7.423, 7.049, 13.767], [-0.132, -0.11, 12.792], [5.612, 2.814, 11.437], [5.131, 8.196, 6.211], [-0.116, 8.14, 11.474], [7.151, 5.95, 8.359], [3.136, 3.356, 7.368], [7.77, 5.536, 14.103], [9.757, 3.975, 6.456], [8.14, 3.626, 11.814], [4.71, 3.02, 7.34], [3.061, 2.51, 10.8], [1.912, 4.363, 9.516], [0.182, 9.459, 6.418], [2.316, 7.725, 6.121], [6.136, 0.165, 8.088], [9.752, 8.157, 6.081], [8.655, 4.036, 7.645], [6.038, 0.501, 6.528], [2.16, 9.364, 11.549], [9.465, 2.635, 5.651], [1.904, 3.69, 11.026], [4.958, 1.707, 6.402], [1.26, 6.576, 5.702], [10.224, 6.617, 6.266], [3.458, 8.391, 11.647], [1.414, 10.078, 14.875], [4.617, 2.169, 10.352], [2.491, 6.483, 15.84], [5.891, 5.716, 7.37], [1.317, 1.88, 8.669], [0.708, 3.971, 7.173], [6.393, 0.161, 9.691], [6.57, 3.631, 12.493], [0.189, 0.71, 8.828], [9.818, 6.382, 7.838], [8.946, 7.737, 13.662], [0.458, 9.828, 7.994], [9.933, 0.17, 5.702], [7.544, 1.08, 10.243], [9.016, 1.282, 6.419], [0.277, 3.372, 11.27], [6.062, 6.858, 6.196], [0.113, 0.183, 10.358], [9.345, 1.273, 8.039], [4.539, 5.926, 8.261], [3.679, 7.619, 10.131], [2.402, 7.455, 7.731], [6.95, 2.756, 13.819], [9.585, 5.311, 5.528], [0.556, 9.624, 11.532], [2.486, 4.737, 12.056], [4.741, 8.423, 7.782], [3.45, 7.098, 12.595], [10.145, 7.141, 12.75], [5.104, 2.772, 8.884], [6.354, 8.989, 11.968], [5.697, 9.625, 5.705], [1.774, 3.389, 8.238], [9.329, 9.287, 19.258], [5.662, 4.224, 6.77], [5.73, 4.949, 12.69], [3.788, 7.325, 8.538], [6.62, 9.171, 10.366], [4.168, 3.894, 22.802], [7.668, 9.147, 22.82], [5.917, 1.23, 21.705], [7.668, 0.115, 21.428], [4.288, 6.824, 17.722], [7.142, 9.987, 12.992], [5.919, 7.853, 23.19], [4.169, 2.642, 21.217], [7.671, 7.896, 21.235], [2.402, 4.094, 19.462], [6.651, 7.89, 14.897], [5.915, 5.042, 23.235], [5.914, -0.204, 23.241], [0.904, 4.342, 17.53], [5.997, 1.5, 19.585], [2.497, 5.671, 17.859], [4.172, 8.25, 19.118], [5.877, 5.459, 17.793], [2.38, 6.807, 19.535], [4.168, 0.114, 21.42], [9.443, 5.441, 17.849], [0.693, 2.952, 19.14], [4.167, 9.149, 22.817], [0.667, 0.116, 21.421], [0.667, 3.896, 22.808], [7.664, 2.851, 19.123], [4.17, 7.894, 21.234], [7.299, 9.744, 15.168], [7.666, 3.894, 22.806], [7.72, 6.663, 17.543], [2.418, -0.201, 23.238], [5.897, 4.038, 19.251], [6.014, 6.744, 19.572], [5.976, 9.277, 19.225], [2.419, 6.484, 21.714], [9.414, 2.602, 23.181], [9.396, 1.463, 19.58], [4.376, 1.677, 17.657], [4.116, 2.998, 19.152], [0.647, 8.253, 19.157], [9.421, 7.855, 23.191], [7.651, 8.035, 19.056], [0.112, 1.876, 17.429], [5.951, 0.466, 15.727], [7.668, 5.37, 21.422], [9.417, 1.233, 21.709], [7.714, 4.192, 17.518], [9.419, 6.486, 21.716], [2.419, 5.043, 23.235], [2.402, 9.303, 19.31], [0.66, 9.704, 17.538], [9.389, 6.739, 19.565], [2.332, 1.521, 19.384], [2.419, 2.603, 23.173], [0.663, 2.642, 21.224], [9.419, -0.202, 23.242], [2.418, 1.232, 21.704], [7.667, 2.643, 21.22], [2.309, 4.006, 14.723], [9.417, 5.043, 23.236], [0.669, 5.367, 21.421], [2.318, 1.811, 16.226], [0.668, 7.893, 21.234], [9.345, 0.276, 17.856], [0.668, 9.149, 22.816], [5.918, 6.485, 21.714], [5.916, 2.601, 23.174], [5.899, 0.299, 17.832], [3.994, 4.31, 17.53], [0.524, 6.904, 17.612], [4.169, 5.368, 21.417], [2.418, 7.855, 23.188], [0.813, 3.088, 15.781], [4.743, 9.216, 12.119], [4.113, 9.652, 17.512], [0.861, 8.147, 15.748], [2.531, 5.85, 14.019], [8.465, 1.234, 12.172], [7.65, 4.032, 15.366], [9.277, -0.151, 15.278], [7.662, 9.474, 17.251], [-0.068, 1.938, 14.329], [9.46, 4.042, 19.304], [7.675, 1.528, 17.588], [4.26, 2.82, 15.681], [9.887, 5.623, 12.3], [9.601, 4.459, 15.829], [0.924, 7.051, 13.716], [5.86, 4.642, 15.867], [4.448, 5.553, 11.152], [6.745, 7.432, 12.309], [2.49, 0.35, 17.662]]}, "run_times": ["melt and quench of 2 cells with the learned potential PET-MAD, 64 runs (164 atoms): 1,963 to 5,732 s each on 4 vCPUs (AMD EPYC, Intel Xeon).", "r²SCAN relaxation, 127 runs (164 atoms): 104 to 916 s each on 16 vCPUs (AMD EPYC, Intel Xeon).", "HSE06 single point, 4 runs (164 atoms): 477 to 692 s each on 16 vCPUs (AMD EPYC, Intel Xeon)."]}